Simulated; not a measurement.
{"formula": "Ba2Mg2As3", "space_group": "C2/m", "property": "relaxed structure and formation energy", "method": {"name": "r²SCAN+rVV10", "program": "dft", "known_error": "On compounds with a large volume per atom in our tests, it missed measured formation enthalpies by 0.06 eV per atom and volumes by 1.7% on average. Its competing phases and elements may have used any of our builds. Put on one zero, their energies agreed within 0.13 meV per atom in nine of ten, but about one magnetic run in fifty ended in another state."}, "notes": ["A learned potential took the relaxation's first steps, and DFT finished it. No distortion of lower symmetry was looked for, except any that an order of spins or orbitals brings, so the crystal may be unstable against one.", "The hull is built from a list of measured and predicted phases of these elements, in the same method. Most of those were relaxed by a learned potential and then loosely by DFT, which in a few left the potential's cell as it was.", "A label such as Ba1 counts that element's sites, in the structure's order.", "The formation energy is relative to bcc Ba, hcp Mg and grey As.", "Our list of phases has no other structure of this formula, so none was compared."], "caution": "Some of these results are doubtful; see the notes after them.", "values": {"formation_energy_eV_per_atom": -1.189, "energy_above_hull_meV_per_atom": 8, "cohesive_energy_eV_per_atom": 3.66, "band_gap_eV": 0.57, "gap_is_direct": false, "least_direct_gap_eV": 0.64, "density_g_per_cm3": 4.58, "volume_Å3_per_atom": 28.39, "magnetic_order": "none", "dimensions_of_bonding": 3, "is_polar": false, "nearest_neighbours_Å": {"As–As": 2.51, "Mg–As": 2.61, "Ba–As": 3.29}, "neighbours": {"Ba1": "7 As at 3.37 to 3.47 Å", "Ba2": "6 As (2 at 3.29, 2 at 3.34 and 2 at 3.35 Å) [BaAs₆ octahedron, angles 85 to 95°]", "Mg1 and Mg2": "4 As at 2.61 to 2.86 Å [MgAs₄ tetrahedron, angles 103 to 114°]", "As1": "4 Mg (2 at 2.69, 1 at 2.70 and 1 at 2.76 Å) and 3 Ba (1 at 3.29 and 2 at 3.34 Å)", "As2": "3 Mg (1 at 2.61 and 2 at 2.69 Å) and 4 Ba (1 at 3.29, 1 at 3.37 and 2 at 3.39 Å)", "As3": "1 As at 2.51 Å, 1 Mg at 2.86 Å and 6 Ba (2 at 3.35, 2 at 3.41 and 2 at 3.47 Å)"}, "shortest_distances_of_other_pairs_Å": {"Mg–Mg": 3.16, "Ba–Mg": 3.66, "Ba–Ba": 3.87}, "lowest_mixture_of_other_formulas": [{"formula": "BaMg2As2", "space_group": "P-3m1", "share_of_atoms": 0.714, "formation_energy_eV_per_atom": -1.154, "structure_is_from": "the Materials Project"}, {"formula": "Ba5As4", "space_group": "Cmce", "share_of_atoms": 0.161, "formation_energy_eV_per_atom": -1.375, "structure_is_by_analogy": true}, {"formula": "Ba3As4", "space_group": "Fdd2", "share_of_atoms": 0.125, "formation_energy_eV_per_atom": -1.213, "structure_is_by_analogy": true}], "energy_above_that_mixture_meV_per_atom": 8}, "structure": {"cell": {"a": 17.202, "b": 4.517, "c": 12.689, "beta": 126.27}, "sites": [["Ba", "4i", 0.113, 0, 0.4607], ["Ba", "4i", 0.2294, 0, 0.8311], ["Mg", "4i", 0.0856, 0, 0.1509], ["Mg", "4i", 0.4642, 0, 0.1825], ["As", "4i", 0.109, 0, 0.9583], ["As", "4i", 0.3507, 0, 0.7058], ["As", "4i", 0.4325, 0, 0.3802]], "relaxed_in": "r²SCAN+rVV10", "before_relaxation": {"source": "a calculated one, made by putting other elements into a structure from the Materials Project or the Crystallography Open Database and relaxing it with the learned potential PET-OMat", "space_group": "C2/m", "cell": {"a": 17.373, "b": 4.576, "c": 12.818, "beta": 126.31}, "sites": [["Ba", "4i", 0.1112, 0, 0.4589], ["Ba", "4i", 0.23, 0, 0.8325], ["Mg", "4i", 0.0856, 0, 0.1507], ["Mg", "4i", 0.4652, 0, 0.183], ["As", "4i", 0.1084, 0, 0.9573], ["As", "4i", 0.3489, 0, 0.7047], ["As", "4i", 0.4316, 0, 0.3793]]}}, "notes_on_the_results": {"notes": ["With a gap as narrow as this crystal's, r²SCAN+rVV10 can put the wrong valley lowest, as it does in Ge.", "Through its 7 As, Ba1 shares faces with 4 Ba, edges with 5 Ba and 3 Mg, and corners with 6 Ba and 7 Mg. Through its 6 As, Ba2 shares a face with 1 Ba, edges with 5 Ba and 5 Mg, and corners with 6 Ba (Ba–As–Ba 123 to 148°) and 7 Mg. Through its 4 As, Mg1 shares edges with 3 Ba and 3 Mg, and corners with 8 Ba and 4 Mg (Mg–As–Mg 110 to 114°). Through its 4 As, Mg2 shares edges with 5 Ba and 2 Mg, and corners with 6 Ba and 4 Mg (Mg–As–Mg 110 to 114°).", "The relaxed crystal is itself among the listed phases, one from Alexandria.", "No moments survive from a start with parallel spins.", "The band gap is indirect, from the zone-boundary point k = (1, 0, 0) to a point near k = (0.71, 0, −0.18). At their nearest, the two edges' k-points lie 0.22 Å⁻¹ apart. The least direct gap lies at a point near k = (0.57, 0, 0.02). Here k is in the reciprocal axes of the conventional cell.", "At its size, the gap in r²SCAN+rVV10 is typically 20 to 40% too narrow, by our tests, and can be under half the real one."]}, "run_times": {"relaxation_and_ground_state": ["The learned potential PET-MAD, first guess at the structure, which DFT may not use (14 atoms): 12 s on 4 vCPUs (AMD EPYC).", "r²SCAN+rVV10 single point (14 atoms, 24 k-points, spin-polarised): 25 s on 4 vCPUs (AMD EPYC).", "r²SCAN+rVV10 single point (14 atoms, 108 k-points): 8 s on 16 vCPUs (AMD EPYC).", "r²SCAN+rVV10 relaxation (14 atoms, 54 k-points, 6 steps): 11 s on 16 vCPUs (AMD EPYC).", "r²SCAN+rVV10 single point with band energies, 3 runs (14 atoms, 81 k-points): from 12 s (bands at 40 k-points) to 17 s (bands at 115 k-points) on 16 vCPUs (AMD EPYC), summing to 42 s.", "Together these used 19 vCPU-minutes."]}}